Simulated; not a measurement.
{"formula": "LuMo6S8", "space_group": "R-3", "property": "orbital make-up of the electronic states", "method": {"name": "r²SCAN, with Löwdin's projections of the states", "program": "our DFT code", "known_error": "In our tests on 61 crystals, our DFT code and VASP agreed within 0.05 eV on a centre and 1 point on a share nine times in ten, but another choice of orbitals often changes a share by 10 to 60% of itself, and typically moves a centre by 0.1 eV, or by 0.3 for an early metal's d and 0.7 for a metal's p."}, "notes": ["Our DFT code projects the states on free atoms' orbitals, made orthogonal by Löwdin's method, and our own script averages over energy, so counts and shares are approximate.", "A shell's centre is the mean energy of the middle 80% of its filled states, over all its element's atoms, and its marks are the means around their 10% and 90% points. Its count includes its share of the bonds, so a formally empty shell has one too.", "Energies are from the Fermi level, and states are counted down to −12 eV, or −17 for Lu 5d, Mo 4d and S 3p. A shell may have gaps between its marks, so its centre is a mean and needn't be a level. Weight in a distant band can pull a mark far out, and the centre too.", "Densities of states are of both spins, and are converged to about 5%, except beside narrow peaks and in dips. Those at the Fermi level are averaged over about 0.1 eV, so beside a steep edge they take in its tail.", "The rest of the states lies in shells that aren't named, such as most elements' outer s, or in no orbital, as between the atoms. Most metals' empty p shells aren't projected on, so their neighbours' counts and shares take in part of that weight.", "The d shell of Lu is wide enough to take in part of the neighbours' states, so its weight in the filled states and at the Fermi level can be too high.", "r²SCAN puts Lu's filled 4f levels too high, so their centre is too shallow.", "These states are calculated without spin–orbit coupling, which would split Lu 4f."], "structure": {"cell": {"a": 9.124, "c": 11.222}, "sites": [["Lu", "3a", 0, 0, 0], ["Mo", "18f", 0.0187, 0.1759, 0.4015], ["S", "6c", 0, 0, 0.2355], ["S", "18f", 0.0032, 0.6209, 0.7484]], "relaxed_in": "r²SCAN", "starting_structure": "a calculated one from the Materials Project"}, "values": {"filled_shells": {"Lu 5d": {"electrons_per_atom": 1.7, "centre_eV": null, "lower_mark_eV": null, "upper_mark_eV": -0.8}, "Lu 4f": {"electrons_per_atom": 14.0, "centre_eV": -5.93, "lower_mark_eV": -6.0, "upper_mark_eV": -5.8}, "Mo 4d": {"electrons_per_atom": 5.2, "centre_eV": -2.65, "lower_mark_eV": -7.0, "upper_mark_eV": -0.5}, "S 3p": {"electrons_per_atom": 4.5, "centre_eV": -3.97, "lower_mark_eV": -6.0, "upper_mark_eV": -1.6}}, "states_at_the_fermi_level_per_eV_per_atom": 0.36, "mean_states_per_eV_per_atom_in_ranges_from_the_fermi_level": {"−1.5 to 0 eV": 0.73, "−0.3 to 0 eV": 0.59, "0 to 0.3 eV": 0.22, "0 to 1.5 eV": 0.11}, "shares_at_the_fermi_level_percent": {"Mo 4d": 69, "S 3p": 24, "Lu 5d": 2, "the rest": 4}, "states_at_the_fermi_level_per_eV_per_atom_of_its_element": {"Lu 5d": 0.12, "Lu 4f": 0.001, "Mo 4d": 0.63, "S 3p": 0.17}}, "ground_state": {"method": "r²SCAN", "program": "our DFT code", "energy_above_hull_meV_per_atom": 0, "magnetic_order": "none"}, "notes_on_the_results": {"notes": ["Part of Lu 5d lies far down, among the s bands, which pull its lower mark down to −13.6 eV, and can pull its centre too, which comes out at −5.09 eV, so neither is given as a value.", "Within 1.5 eV of the Fermi level the density of states, per eV and atom and averaged over about 0.1 eV, is highest (0.98) at −1.40 eV. It stays above half of that from −1.53 to −0.43 eV, which reaches beyond those 1.5 eV. Unaveraged, it is under 0.002, as in a gap or a very light band, from about +0.23 to +1.33 eV.", "The remaining notes are on the crystal's structure and ground state.", "The ground state's Fermi level lies about 0.2 eV below a gap of about 1.1 eV, with 1 hole between them for every 15 atoms."]}, "run_times": {"this_property": ["Our DFT code, r²SCAN single point with density of states (15 atoms, 6×6×6 k-mesh, 10×10×10 k-mesh for the density of states): 83 s on 16 vCPUs (Intel Xeon)."]}}